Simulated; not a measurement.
{"formula": "C4H8AgNO3S2", "space_group": "P2_1/c", "property": "band gap", "method": {"name": "HSE06, without phonons or spin–orbit coupling, but for the values that name the coupling", "program": "dft", "known_error": "In our tests on 80 compounds of Cu or Ag, HSE06 missed the measured gap by 0.35 eV on average, and was usually too narrow."}, "values": {"band_gap_eV": 3.88, "gap_type": "direct", "valence_top_at": "Γ", "conduction_bottom_at": "Γ", "least_direct_gap_eV": 3.88, "band_gap_with_spin_orbit_eV": 3.87}, "structure": {"cell": {"a": 6.729, "b": 7.774, "c": 17.143, "beta": 113.03}, "sites": [["Ag", "4e", 0.2166, 0.0128, 0.0027], ["C", "4e", 0.0162, 0.1716, 0.3552], ["C", "4e", 0.1448, 0.6327, 0.1053], ["C", "4e", 0.1774, 0.5093, 0.6985], ["C", "4e", 0.3655, 0.7112, 0.1537], ["O", "4e", 0.1857, 0.7168, 0.8738], ["O", "4e", 0.4678, 0.7168, 0.4867], ["O", "4e", 0.4916, 0.1643, 0.6209], ["N", "4e", 0.3864, 0.7201, 0.9124], ["H", "4e", 0.0457, 0.6286, 0.2108], ["H", "4e", 0.0822, 0.6746, 0.0389], ["H", "4e", 0.1702, 0.108, 0.3897], ["H", "4e", 0.1544, 0.1298, 0.1963], ["H", "4e", 0.1655, 0.493, 0.1059], ["H", "4e", 0.2443, 0.556, 0.7639], ["H", "4e", 0.428, 0.6729, 0.2204], ["H", "4e", 0.4795, 0.6721, 0.1263], ["S", "4e", 0.0861, 0.1027, 0.8552], ["S", "4e", 0.3714, 0.5553, 0.6529]], "relaxed_in": "r²SCAN+rVV10", "starting_structure": "a measured one from the Crystallography Open Database"}, "ground_state": {"method": "r²SCAN+rVV10", "program": "dft", "energy_above_hull_meV_per_atom": 391, "band_gap_eV": 2.89, "magnetic_order": "none"}, "notes_on_the_results": {"notes": ["The gap with spin–orbit coupling is HSE06's, less the 0.01 eV that the coupling takes from the gap in r²SCAN on this structure."]}, "run_times": {"this_property": ["HSE06 single point with band energies (76 atoms, 8 k-points, bands at 4 k-points): 43 s on 32 vCPUs (AMD EPYC).", "r²SCAN single point, 2 runs (76 atoms): 8 s (12 k-points) and 18 s (48 k-points) on 16 vCPUs (AMD EPYC).", "r²SCAN single point with band energies, 2 runs (76 atoms, 12 k-points): 10 s (bands at 5 k-points) and 20 s (bands at 26 k-points) on 16 vCPUs (AMD EPYC).", "r²SCAN+SOC single point with band energies (76 atoms, 12 k-points, with a search for the band edges over many further k-points): 39 s on 16 vCPUs (AMD EPYC).", "Together these used 48 vCPU-minutes.", "Of these, the runs added for a study of the band edges with spin–orbit coupling (methods run: r²SCAN, r²SCAN+SOC) used 25 vCPU-minutes.", "A calculation may also rest on runs that weren't added for it."]}}